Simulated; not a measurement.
{"formula": "PdSe2", "space_group": "Pbca", "property": "relaxed structure and ground state", "method": {"name": "r²SCANh", "program": "dft", "in_general": "The crystal is relaxed with density functional theory in a plane-wave PAW code, using r²SCANh, a hybrid of r²SCAN with a tenth of exact exchange, with spin. DFT starts from a learned potential's guess (PET-MAD or PET-OMat) where that lies near the starting structure, and from the starting structure too where the guess goes far. A few collinear magnetic orders are tried wherever a moment survives, and the relaxation keeps the starting symmetry unless such an order lowers it. All this is at 0 K, for perfectly ordered crystals, without zero-point energy, spin–orbit coupling, a Hubbard U or long-range dispersion forces. Here r²SCAN relaxes each crystal first and searches its magnetic orders. r²SCANh then relaxes it again on a coarser k-mesh, and its energy is corrected to the usual mesh by the change that r²SCAN shows between the two. That leaves an error of about 2 meV per atom in an insulator, and up to 20 in a metal. Where both functionals give a crystal no moments and a gap of over 0.15 eV, and r²SCAN shows that the coarser mesh displaces its structure, that is corrected in the same way."}, "values": {"volume_Å3_per_atom": 23.27, "density_g_per_cm3": 6.29, "formation_energy_eV_per_atom": -0.374, "band_gap_eV": 1.04, "least_direct_gap_eV": 1.57, "magnetic_order": "none"}, "structure": {"cell": {"a": 5.73, "b": 5.876, "c": 8.293}, "sites": [["Pd", "4a", 0, 0, 0], ["Se", "8c", 0.1106, 0.1185, 0.4127]], "relaxed_in": "r²SCANh", "starting_structure": "a measured one from the Crystallography Open Database", "before_relaxation": {"space_group": "Pbca", "cell": {"a": 5.72, "b": 5.8, "c": 7.67}, "sites": [["Pd", "4a", 0, 0, 0], ["Se", "8c", 0.11, 0.12, 0.41]]}}, "measured": ["Measured at an unlisted temperature: a = 5.720 Å, b = 5.800 Å and c = 7.670 Å (Naturwissenschaften 44, 229, 1957; COD 1539273). The relaxed volume is 9.7% larger. In the measured cell, the relaxed fractional coordinates put every atom within 0.03 Å of its measured place."], "notes_on_the_results": {"notes": ["Relaxed PdSe₂: space group Pbca, 12 atoms in the primitive cell, 23.27 Å³ per atom, 6.29 g/cm³", "Neighbours: Pd has 4 Se (2 at 2.44 and 2 at 2.45 Å) [PdSe₄ square, angles 86 to 94°]. Se has 1 Se at 2.38 Å and 2 Pd at 2.44 and 2.45 Å.", "The strongest bonds, judged by their lengths, form layers, and the shortest contact between those is Pd–Se at 3.55 Å.", "Formation energy: −0.374 eV per atom, from fcc Pd (space group Fm-3m, ferromagnetic in the lowest state that our search found in r²SCANh, unlike the real metal) and trigonal Se (space group P3_121).", "Magnetism: no moments. No lower state with moments came from a search in r²SCAN, or from a start with high spins in r²SCANh.", "r²SCAN had relaxed the crystal to 23.09 Å³ per atom.", "Band gap (r²SCANh): 1.04 eV, indirect, from Γ to a point near k = (0.34, 0.44, 0). The least direct gap is 1.57 eV, at a point near k = (0.29, 0, 0). On this structure r²SCAN's gap is 0.50 eV, and its least direct gap is 1.02 eV. Here k is in the reciprocal axes of the conventional cell."]}, "run_times": {"this_calculation": ["r²SCAN single point, 4 runs (12 atoms): from 8 s (36 k-points) to 42 s (192 k-points) on 4 vCPUs, summing to 97 s.", "r²SCAN relaxation, 2 runs (12 atoms): 23 s (150 k-points, 2 steps) and 50 s (72 k-points, 9 steps) on 16 vCPUs (Intel Xeon).", "r²SCANh single point, 5 runs (12 atoms): from 40 s (36 k-points) to 2.0 min (36 k-points, spin-polarised) on 16 vCPUs (AMD EPYC), summing to 7.3 min.", "PBEsol+U single point (12 atoms, 8 k-points, spin-polarised): 7 s on 4 vCPUs (AMD EPYC).", "r²SCANh relaxation (12 atoms, 36 k-points, 6 steps): 8.9 min on 16 vCPUs (Intel Xeon).", "r²SCAN single point with band energies (12 atoms, 90 k-points, bands at 108 k-points): 16 s on 16 vCPUs (Intel Xeon).", "r²SCAN single point with band energies, 2 runs (12 atoms, 90 k-points): 13 s (bands at 10 k-points) and 16 s (bands at 21 k-points) on 4 vCPUs (AMD EPYC).", "r²SCANh single point with band energies (12 atoms, 64 k-points, bands at 4 k-points): 95 s on 16 vCPUs (AMD EPYC).", "Together these used 5.3 vCPU-hours."]}}